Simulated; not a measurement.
{"formula": "In3Ga2F9", "space_group": "R-3c", "property": "infrared spectrum", "method": {"name": "r²SCAN, from the harmonic vibrations at Γ and the Born charges", "program": "dft", "known_error": "In our tests of r²SCAN on 200 measured infrared and Raman lines of 41 crystals, half of the frequencies were within 1.6% and nine in ten within 7%, soft ones worst, but no intensity was compared with a measurement."}, "notes": ["By symmetry, the optical modes are 6A1g + 14Eg, seen in Raman spectra alone; 7A2u + 13Eu, seen in infrared spectra alone; and 6A1u + 8A2g, seen in neither.", "Only a few kinds of bond are examined in naming a mode's motion, so it may also stretch others.", "The lines are at their harmonic, transverse frequencies, and a negative one is imaginary. Stability away from Γ wasn't calculated. Intensities are areas, averaged over directions and for a mole of the formula as it's written. A relative one has the largest as 100, and is null where symmetry forbids the line. Brackets give the direction of the field that is absorbed. Only the main shares of the kinetic energy are given.", "The remaining notes are on the crystal's structure and ground state.", "The gap of a halide in r²SCAN is typically 25 to 35% too narrow, by our tests."], "caution": "Some of these results are doubtful; see the notes after them.", "values": {"infrared_active_lines": 20, "strongest_line_cm-1": null, "as_calculated_for_the_unstable_structure": {"strongest_line_cm-1": 504, "its_intensity_km_per_mol": 1028, "total_intensity_km_per_mol": 3771, "highest_polar_longitudinal_frequency_cm-1": 546, "lines": [{"frequency_cm-1": -36, "symmetry": "A2u (∥ c)", "relative_intensity": 8, "raman_active": false, "kinetic_energy": "In 59%, Ga 20%, F 20%"}, {"frequency_cm-1": -19, "symmetry": "Eg", "relative_intensity": null, "raman_active": true, "kinetic_energy": "In 95%"}, {"frequency_cm-1": 24, "symmetry": "Eu (⊥ c)", "relative_intensity": 3, "raman_active": false, "kinetic_energy": "In 91%"}, {"frequency_cm-1": 35, "symmetry": "A2g", "relative_intensity": null, "raman_active": false, "kinetic_energy": "In 97%"}, {"frequency_cm-1": 36, "symmetry": "Eg", "relative_intensity": null, "raman_active": true, "kinetic_energy": "In 68%, Ga 18%"}, {"frequency_cm-1": 46, "symmetry": "A2g", "relative_intensity": null, "raman_active": false, "kinetic_energy": "Ga 40%, F 35%, In 25%", "motion": "shifts Ga₂F₉ groups"}, {"frequency_cm-1": 47, "symmetry": "A1g", "relative_intensity": null, "raman_active": true, "kinetic_energy": "In 97%"}, {"frequency_cm-1": 48, "symmetry": "Eu (⊥ c)", "relative_intensity": 2, "raman_active": false, "kinetic_energy": "In 74%, F 17%"}, {"frequency_cm-1": 58, "symmetry": "Eg", "relative_intensity": null, "raman_active": true, "kinetic_energy": "In 69%, F 20%"}, {"frequency_cm-1": 62, "symmetry": "A2u (∥ c)", "relative_intensity": 5, "raman_active": false, "kinetic_energy": "In 79%, F 18%"}, {"frequency_cm-1": 64, "symmetry": "A2g", "relative_intensity": null, "raman_active": false, "kinetic_energy": "In 50%, F 39%"}, {"frequency_cm-1": 73, "symmetry": "A1u", "relative_intensity": null, "raman_active": false, "kinetic_energy": "In 86%"}, {"frequency_cm-1": 77, "symmetry": "Eu (⊥ c)", "relative_intensity": 61, "raman_active": false, "kinetic_energy": "In 52%, F 35%"}, {"frequency_cm-1": 87, "symmetry": "Eg", "relative_intensity": null, "raman_active": true, "kinetic_energy": "F 46%, In 33%, Ga 22%"}, {"frequency_cm-1": 91, "symmetry": "Eu (⊥ c)", "relative_intensity": 0, "raman_active": false, "kinetic_energy": "F 56%, In 26%, Ga 18%", "motion": "turns Ga₂F₉ groups"}, {"frequency_cm-1": 95, "symmetry": "Eg", "relative_intensity": null, "raman_active": true, "kinetic_energy": "F 51%, In 25%, Ga 23%"}, {"frequency_cm-1": 105, "symmetry": "A2g", "relative_intensity": null, "raman_active": false, "kinetic_energy": "F 77%, In 23%", "motion": "turns Ga₂F₉ groups"}, {"frequency_cm-1": 112, "symmetry": "A2u (∥ c)", "relative_intensity": 2, "raman_active": false, "kinetic_energy": "F 93%", "motion": "turns Ga₂F₉ groups"}, {"frequency_cm-1": 113, "symmetry": "A1g", "relative_intensity": null, "raman_active": true, "kinetic_energy": "F 97%", "motion": "bends Ga₂F₉ groups"}, {"frequency_cm-1": 130, "symmetry": "Eg", "relative_intensity": null, "raman_active": true, "kinetic_energy": "F 89%", "motion": "bends Ga₂F₉ groups"}, {"frequency_cm-1": 140, "symmetry": "Eu (⊥ c)", "relative_intensity": 7, "raman_active": false, "kinetic_energy": "F 95%", "motion": "bends Ga₂F₉ groups"}, {"frequency_cm-1": 148, "symmetry": "A1u", "relative_intensity": null, "raman_active": false, "kinetic_energy": "F 86%", "motion": "bends Ga₂F₉ groups"}, {"frequency_cm-1": 156, "symmetry": "Eu (⊥ c)", "relative_intensity": 0, "raman_active": false, "kinetic_energy": "F 57%, Ga 42%", "motion": "bends Ga₂F₉ groups"}, {"frequency_cm-1": 157, "symmetry": "Eg", "relative_intensity": null, "raman_active": true, "kinetic_energy": "F 66%, Ga 33%", "motion": "bends Ga₂F₉ groups"}, {"frequency_cm-1": 170, "symmetry": "A2u (∥ c)", "relative_intensity": 7, "raman_active": false, "kinetic_energy": "F 94%", "motion": "bends Ga₂F₉ groups"}, {"frequency_cm-1": 176, "symmetry": "A2g", "relative_intensity": null, "raman_active": false, "kinetic_energy": "F 98%", "motion": "bends Ga₂F₉ groups"}, {"frequency_cm-1": 179, "symmetry": "A1u", "relative_intensity": null, "raman_active": false, "kinetic_energy": "F 88%", "motion": "bends Ga₂F₉ groups"}, {"frequency_cm-1": 185, "symmetry": "Eg", "relative_intensity": null, "raman_active": true, "kinetic_energy": "F 94%", "motion": "bends Ga₂F₉ groups"}, {"frequency_cm-1": 204, "symmetry": "Eu (⊥ c)", "relative_intensity": 24, "raman_active": false, "kinetic_energy": "F 95%", "motion": "bends Ga₂F₉ groups"}, {"frequency_cm-1": 205, "symmetry": "Eg", "relative_intensity": null, "raman_active": true, "kinetic_energy": "F 97%", "motion": "bends Ga₂F₉ groups"}, {"frequency_cm-1": 207, "symmetry": "A1g", "relative_intensity": null, "raman_active": true, "kinetic_energy": "F 72%, Ga 28%", "motion": "bends Ga₂F₉ groups"}, {"frequency_cm-1": 215, "symmetry": "A2u (∥ c)", "relative_intensity": 21, "raman_active": false, "kinetic_energy": "F 74%, Ga 24%", "motion": "bends Ga₂F₉ groups"}, {"frequency_cm-1": 225, "symmetry": "Eu (⊥ c)", "relative_intensity": 21, "raman_active": false, "kinetic_energy": "F 94%", "motion": "bends Ga₂F₉ groups"}, {"frequency_cm-1": 259, "symmetry": "A2g", "relative_intensity": null, "raman_active": false, "kinetic_energy": "F 79%, Ga 18%", "motion": "bends Ga₂F₉ groups"}, {"frequency_cm-1": 272, "symmetry": "A1u", "relative_intensity": null, "raman_active": false, "kinetic_energy": "Ga 69%, F 31%", "motion": "bends Ga₂F₉ groups"}, {"frequency_cm-1": 284, "symmetry": "Eu (⊥ c)", "relative_intensity": 30, "raman_active": false, "kinetic_energy": "F 78%, Ga 21%", "motion": "bends Ga₂F₉ groups"}, {"frequency_cm-1": 296, "symmetry": "A1g", "relative_intensity": null, "raman_active": true, "kinetic_energy": "Ga 50%, F 49%", "motion": "bends Ga₂F₉ groups"}, {"frequency_cm-1": 303, "symmetry": "Eg", "relative_intensity": null, "raman_active": true, "kinetic_energy": "F 84%"}, {"frequency_cm-1": 312, "symmetry": "Eg", "relative_intensity": null, "raman_active": true, "kinetic_energy": "F 88%", "motion": "bends Ga₂F₉ groups"}, {"frequency_cm-1": 319, "symmetry": "Eu (⊥ c)", "relative_intensity": 10, "raman_active": false, "kinetic_energy": "F 94%", "motion": "stretches Ga–F antisymmetrically"}, {"frequency_cm-1": 353, "symmetry": "Eg", "relative_intensity": null, "raman_active": true, "kinetic_energy": "F 98%", "motion": "stretches Ga–F"}, {"frequency_cm-1": 355, "symmetry": "Eu (⊥ c)", "relative_intensity": 2, "raman_active": false, "kinetic_energy": "F 100%", "motion": "stretches Ga–F"}, {"frequency_cm-1": 380, "symmetry": "A2u (∥ c)", "relative_intensity": 52, "raman_active": false, "kinetic_energy": "F 78%, Ga 21%", "motion": "stretches Ga–F"}, {"frequency_cm-1": 384, "symmetry": "A2g", "relative_intensity": null, "raman_active": false, "kinetic_energy": "F 74%, Ga 25%", "motion": "stretches Ga–F"}, {"frequency_cm-1": 483, "symmetry": "A1g", "relative_intensity": null, "raman_active": true, "kinetic_energy": "F 92%", "motion": "stretches Ga–F symmetrically"}, {"frequency_cm-1": 484, "symmetry": "A1u", "relative_intensity": null, "raman_active": false, "kinetic_energy": "F 94%", "motion": "stretches Ga–F symmetrically"}, {"frequency_cm-1": 499, "symmetry": "Eg", "relative_intensity": null, "raman_active": true, "kinetic_energy": "F 74%, Ga 26%", "motion": "stretches Ga–F antisymmetrically"}, {"frequency_cm-1": 503, "symmetry": "Eg", "relative_intensity": null, "raman_active": true, "kinetic_energy": "F 76%, Ga 24%", "motion": "stretches Ga–F antisymmetrically"}, {"frequency_cm-1": 504, "symmetry": "Eu (⊥ c)", "relative_intensity": 100, "raman_active": false, "kinetic_energy": "F 72%, Ga 28%", "motion": "stretches Ga–F antisymmetrically"}, {"frequency_cm-1": 511, "symmetry": "Eu (⊥ c)", "relative_intensity": 0, "raman_active": false, "kinetic_energy": "F 77%, Ga 23%", "motion": "stretches Ga–F antisymmetrically"}, {"frequency_cm-1": 526, "symmetry": "A2g", "relative_intensity": null, "raman_active": false, "kinetic_energy": "F 96%", "motion": "stretches Ga–F symmetrically"}, {"frequency_cm-1": 526, "symmetry": "A2u (∥ c)", "relative_intensity": 11, "raman_active": false, "kinetic_energy": "F 96%", "motion": "stretches Ga–F symmetrically"}, {"frequency_cm-1": 548, "symmetry": "A1g", "relative_intensity": null, "raman_active": true, "kinetic_energy": "F 87%", "motion": "stretches Ga–F symmetrically"}, {"frequency_cm-1": 552, "symmetry": "A1u", "relative_intensity": null, "raman_active": false, "kinetic_energy": "F 86%", "motion": "stretches Ga–F symmetrically"}]}}, "structure": {"cell": {"a": 10.556, "c": 14.336}, "sites": [["In", "18e", 0.3772, 0, 0.25], ["Ga", "12c", 0, 0, 0.1531], ["F", "18e", 0.8652, 0, 0.25], ["F", "36f", 0.0165, 0.1603, 0.0912]], "relaxed_in": "r²SCAN", "starting_structure": "a calculated one from the Alexandria database"}, "ground_state": {"method": "r²SCAN", "program": "dft", "energy_above_hull_meV_per_atom": 67, "magnetic_order": "none"}, "notes_on_the_results": {"notes": ["No line or strength counts as a value, since the structure is unstable.", "The Born charges, as means over directions and each element's atoms, are 1.88 for In, 3.19 for Ga and −1.33 for F. A line's dipole needn't follow from the mean Born charges, since their principal values run from −1.83 to −0.86 for F.", "An imaginary frequency means that in r²SCAN the crystal would distort along that vibration. Moving the atoms along the vibration at 36i cm⁻¹ would lower the space group to R3c."]}, "run_times": {"this_property": ["r²SCAN DFPT Γ-point phonons, permittivity and Born charges with their ground state (28 atoms, 3×3×3 k-mesh, further k-points of its own for the field's response): 57 s on 16 vCPUs (AMD EPYC)."]}}